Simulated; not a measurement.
{"formula": "NH4MnPO4·H2O", "space_group": "Pmn2_1", "property": "relaxed structure and formation energy", "method": {"name": "r²SCAN+U+rVV10 (U = 1.7 eV on Mn)", "program": "dft", "known_error": "On oxides and halides with a U in our tests, it missed measured formation enthalpies by 0.03 eV per atom and volumes by 2% on average. Its competing phases and elements may have used one too. Put on one zero, their energies agreed within 0.13 meV per atom in nine of ten, but about one magnetic run in fifty ended in another state."}, "notes": ["A learned potential took the relaxation's first steps, and DFT finished it. No distortion of lower symmetry was looked for, except any that an order of spins or orbitals brings, so the crystal may be unstable against one.", "The hull is built from a list of measured and predicted phases of these elements, in the same method. Most of those were relaxed by a learned potential and then loosely by DFT, which in a few left the potential's cell as it was.", "The energies of the metals with a U, and of O₂, F₂ and Cl₂, each have a shift that is fitted to measured formation enthalpies.", "The formation energy leaves out zero-point energy, which matters with so much hydrogen, and in our tests those of compounds rich in N–H bonds lay 0.06 to 0.19 eV per atom below their measured enthalpies.", "A label such as H1 counts that element's sites, in the structure's order.", "The formation energy is relative to N₂ molecules, H₂ molecules, Mn's fitted energy, black P (measured enthalpies usually start from red P or else from white P, which lies higher) and O₂'s fitted energy.", "In our tests on oxides of divalent Mn or Ni, the gap in r²SCAN with a U was mostly too narrow, by up to 1.8 eV.", "r²SCAN+U+rVV10 can choose the wrong magnetic order, or give one to a crystal that really has none."], "caution": "Some of these results are doubtful; see the notes after them.", "structure": {"cell": {"a": 5.701, "b": 8.806, "c": 4.826}, "sites": [["N", "2a", 0, 0.0271, 0], ["H", "2a", 0, 0.9576, 0.1754], ["H", "2a", 0, 0.9623, 0.8184], ["H", "4b", 0.1358, 0.3013, 0.566], ["H", "4b", 0.1487, 0.0929, 1.004], ["Mn", "2a", 0, 0.4753, 0.1212], ["P", "2a", 0, 0.7005, 0.5533], ["O", "2a", 0, 0.2885, 0.4448], ["O", "2a", 0, 0.6689, 0.8628], ["O", "2a", 0, 0.8728, 0.501], ["O", "4b", 0.2164, 0.6263, 0.4087]], "relaxed_in": "r²SCAN+U+rVV10 (U = 1.7 eV on Mn)", "before_relaxation": {"source": "a measured one, of the deuterated compound, from the Crystallography Open Database", "space_group": "Pmn2_1", "cell": {"a": 5.73, "b": 8.819, "c": 4.909}, "sites": [["N", "2a", 0, 0.0274, 0], ["H", "2a", 0, 0.9539, 0.1705], ["H", "2a", 0, 0.9654, 0.8182], ["H", "4b", 0.1326, 0.2991, 0.5422], ["H", "4b", 0.1474, 0.0873, 0.9967], ["Mn", "2a", 0, 0.4766, 0.1157], ["P", "2a", 0, 0.6983, 0.5448], ["O", "2a", 0, 0.2864, 0.4298], ["O", "2a", 0, 0.6663, 0.8519], ["O", "2a", 0, 0.8729, 0.4951], ["O", "4b", 0.217, 0.626, 0.4091]]}}, "values": {"formation_energy_eV_per_atom": -1.46, "energy_above_hull_meV_per_atom": 0, "band_gap_eV": 3.79, "gap_is_direct": false, "least_direct_gap_eV": 3.83, "density_g_per_cm3": 2.55, "volume_Å3_per_atom": 8.65, "magnetic_order": "antiferromagnetic", "kind_of_order_is_decided_in_this_method": true, "net_moment_μB_per_formula_unit": 0.0, "dimensions_of_bonding": 2, "is_polar": true, "nearest_neighbours_Å": {"H–O": 0.98, "N–H": 1.03, "P–O": 1.52, "Mn–O": 2.11}, "neighbours": {"N": "4 H (2 at 1.03, 1 at 1.04 and 1 at 1.05 Å)", "H1 and H2": "1 N at 1.04 to 1.05 Å, facing 1 O at 1.72 to 1.74 Å (N–H···O 170 to 174°)", "H3": "1 O at 0.98 Å, facing 1 O at 1.96 Å (O–H···O 152°)", "H4": "1 N at 1.03 Å, facing 1 O at 2.03 Å (N–H···O 154°)", "Mn": "6 O (3 at 2.11, 1 at 2.27 and 2 at 2.28 Å) [MnO₆ octahedron, angles 65 to 100°]", "P": "4 O (1 at 1.52, 1 at 1.54 and 2 at 1.56 Å)", "O1": "2 H at 0.98 Å (105° apart) and 1 Mn at 2.27 Å", "O2": "1 P at 1.52 Å and 1 Mn at 2.11 Å (P–O–Mn 137°)", "O3": "1 P at 1.54 Å", "O4": "1 P at 1.56 Å and 2 Mn at 2.11 and 2.28 Å"}, "shortest_distances_of_other_pairs_Å": {"Mn–Mn": 3.76}, "lowest_mixture_of_other_formulas": [{"formula": "(NH4)7(HPO4)2(PO4)", "space_group": "P2_1", "share_of_atoms": 0.531, "formation_energy_eV_per_atom": -1.059, "structure_is_from": "the Materials Project"}, {"formula": "Mn3(PO4)2·4H2O", "space_group": "P2_1/c", "share_of_atoms": 0.319, "formation_energy_eV_per_atom": -1.787, "structure_is_by_analogy": true}, {"formula": "Mn2(PO4)(OH)", "space_group": "P-1", "share_of_atoms": 0.138, "formation_energy_eV_per_atom": -2.157, "structure_is_by_analogy": true}, {"formula": "Mn(OH)2", "space_group": "P-3m1", "share_of_atoms": 0.013, "formation_energy_eV_per_atom": -1.465, "structure_is_from": "the Materials Project"}], "energy_above_that_mixture_meV_per_atom": -12}, "measured": ["Measured at 295 K: a = 5.730 Å, b = 8.819 Å and c = 4.909 Å (Carling et al., Inorganic Chemistry, 1995; COD 9012526). That crystal had deuterium in place of hydrogen. The relaxed volume is 2.3% smaller. In the measured cell, the relaxed fractional coordinates put every atom within 0.09 Å of its measured place.", "Measured: density 2.49 g/cm³ (orthorhombic).", "Measured: volume 8.80 Å³/atom (2 K, diffraction).", "Measured: volume 8.78 Å³/atom (21 K, diffraction)."], "notes_on_the_results": {"notes": ["Through its 6 O, Mn shares an edge with 1 P, and corners with 4 Mn (Mn–O–Mn 117°) and 3 P. Through its 4 O, P shares an edge with 1 Mn, and corners with 3 Mn. That count leaves out N.", "The strongest bonds, judged by their lengths, form layers and separate NH₄ groups, and the shortest contact between those is H–O at 1.72 Å. Between atoms other than H it is N–O at 2.76 Å.", "Another structure of this formula, one from the Materials Project in space group Pnma, is level with the crystal, and has nearly the same volume.", "The relaxed crystal is itself among the listed phases, and the Materials Project or the COD lists a sample in its space group.", "Occupations of the d shells' natural orbitals, out of 1 for each spin, with U = 1.7 eV on Mn: Mn, majority 1.00 × 3, 0.99 × 2 and minority 0.08 × 2, 0.03, 0.02 × 2.", "The band gap is indirect, from the zone-boundary point k = (0, 0, 0.5) to Γ. The least direct gap lies at Γ. Here k is in the reciprocal axes of the conventional cell."]}, "run_times": {"relaxation_and_ground_state": ["The learned potential PET-OMat, first guess at the structure, which DFT may not use (28 atoms): 11 s on 4 vCPUs (AMD EPYC).", "r²SCAN+U+rVV10 single point, 2 runs (28 atoms, 36 k-points, spin-polarised): 17 s (light settings) and 24 s on 4 vCPUs (AMD EPYC).", "r²SCAN+U+rVV10 single point, 14 runs (spin-polarised, light settings): from 9 s (28 atoms, 48 k-points) to 15 s (56 atoms, 24 k-points) on 16 vCPUs (AMD EPYC), summing to 2.9 min.", "r²SCAN+U+rVV10 relaxation, 3 runs (28 atoms, spin-polarised): from 23 s (180 k-points, 2 steps) to 54 s (180 k-points, 5 steps) on 16 vCPUs (AMD EPYC), summing to 1.7 min.", "r²SCAN+U+rVV10 single point with band energies, 2 runs (28 atoms, 180 k-points, spin-polarised): 31 s (bands at 26 k-points) and 40 s (bands at 95 k-points) on 16 vCPUs (AMD EPYC).", "Together these used 96 vCPU-minutes."]}}